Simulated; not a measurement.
{"formula": "Ag2MnSnS4", "space_group": "I-4", "property": "piezoelectric response", "method": {"name": "r²SCAN, from the Berry phases and stresses of strained cells, the Born charges and the vibrations at Γ, at 0 K, with those charges from Berry phases, and with the electronic permittivity in HSE06, in its magnetic order", "program": "dft", "known_error": "In our tests of r²SCAN on three crystals like wurtzite, d₃₃ was 2 to 20% from the measured one, and a soft crystal's coefficients, or those whose electrons' and atoms' parts largely cancel, can be much further off; none of those tests was on a magnet."}, "notes": ["Perturbation theory here doesn't take r²SCAN with spin, so the electronic permittivity, on which k² and g rest in part, is HSE06's. In our tests HSE06's electronic permittivity was 5% below the measured one in MnO, and 7 to 25% below PBEsol+U's in four oxides.", "The coefficients are the independent ones of one domain, in Voigt's notation, with x along a and y in the plane of a and b. e is for a held strain, and d for a free crystal. Both change sign in the inverted crystal.", "The values leave out spin–orbit coupling.", "The remaining notes are on the crystal's structure and ground state.", "r²SCAN can choose the wrong magnetic order, or give one to a crystal that really has none."], "caution": "The crystal's structure or ground state is in some doubt; see the notes after the results.", "values": {"largest_longitudinal_e_C_per_m2": 0.34, "largest_longitudinal_d_pC_per_N": 8.8, "largest_shear_d_pC_per_N": 18.2, "size_of_hydrostatic_d_pC_per_N": 0.0, "largest_longitudinal_g_mV_m_per_N": 110, "largest_thickness_coupling_k2_percent": 1.8, "largest_shear_thickness_coupling_k2_percent": 7.6, "largest_clamped_film_e31f_C_per_m2": 0.39, "largest_harvesting_figure_GPa": 2.0, "e_C_per_m2": {"e14": 0.34, "e15": -0.02, "e31": 0.0, "e36": 0.21}, "d_pC_per_N": {"d14": 18.1, "d15": -1.2, "d31": -0.1, "d36": 9.5}, "elastic_constants_GPa": {"C11": 69.3, "C12": 52.8, "C13": 51.9, "C33": 67.5, "C44": 18.6, "C66": 22.4, "C16": -0.3}}, "structure": {"cell": {"a": 5.824, "c": 11.134}, "sites": [["Ag", "2a", 0, 0, 0], ["Ag", "2c", 0, 0.5, 0.25], ["Mn", "2b", 0, 0, 0.5], ["Sn", "2d", 0, 0.5, 0.75], ["S", "8g", 0.2285, 0.2505, 0.6239]], "relaxed_in": "r²SCAN", "starting_structure": "a guess, made by putting other elements into another crystal's structure, and relaxing or resizing it with learned potentials"}, "ground_state": {"method": "r²SCAN", "program": "dft", "energy_above_hull_meV_per_atom": 0, "magnetic_order": "antiferromagnetic"}, "notes_on_the_results": {"notes": ["The longitudinal e is largest in size along (x, y, z) = (0.58, 0.58, 0.58), at +0.34 C/m². Of that, −0.65 comes from the electrons with the atoms held, and +0.99 from the atoms' shifts.", "A plate's most nearly longitudinal thickness vibration has a coupling k² of up to 1.8%, with the plate's normal along (x, y, z) = (0.56, 0.59, 0.58). Along it, the static permittivity with the cell held is 8.5, and the stiffness against stretching is 84 GPa. A shear thickness vibration's k² is up to 7.6%, with the normal along (x, y, z) = (0.68, 0.73, 0.00). Its motion is along (x, y, z) = (0.00, 0.00, 1.00), with an e of 0.34 C/m² in size and a stiffness at zero field of 18.6 GPa. The static permittivity along that normal is 8.5.", "In a film that its substrate holds in the plane, the transverse coefficient e₃₁,f, which is the charge on its faces for a stretch in the plane, is up to 0.39 C/m² in size, with the film's normal along (x, y, z) = (0.57, 0.57, 0.60). With that normal, e₃₁,f is −0.39 C/m² for a stretch along (x, y, z) = (−0.34, −0.50, 0.80), against −0.32 for one across that. Of the −0.39, +0.66 comes from the electrons with the atoms held, and −1.05 from the atoms' shifts. The harvesting figure e₃₁,f²/ε is up to 2.0 GPa, with the normal along (x, y, z) = (0.57, 0.57, 0.60), where the film's relative permittivity is 8.7.", "In size, the largest longitudinal d is 8.8 pC/N, along (x, y, z) = (0.58, 0.58, 0.58). The largest voltage coefficient g of a plate with electrodes on its faces, which is d over the free crystal's permittivity, both along its normal, is 110 mV m/N, along (x, y, z) = (0.58, 0.58, 0.58). The largest shear coefficient of any cut is 18.2 pC/N in size, with the field along (x, y, z) = (0.68, 0.73, 0.00), and the shear in a plane that contains the field. The crystal isn't polar, so an equal pressure on all sides gives no polarisation.", "For comparison, the crystal was relaxed again and calculated wholly in PBEsol, with a U of 3.9 eV on Mn. Its volume there is 2.1% smaller. Its gap on the k-mesh is then 0.60 eV. That gives a largest longitudinal e of 0.32 C/m² and d of 7.6 pC/N. That relaxation, and any run in PBEsol with phonons or Berry phases, count in this record's times, but not in its values.", "The remaining notes are on the crystal's structure and ground state.", "Without a U, the gap in r²SCAN of a compound with moments on an open d shell can be several times too narrow."]}, "run_times": {"this_property": ["r²SCAN finite-difference Γ-point phonons with their ground state (16 atoms, 64 k-points, spin-polarised): 4.5 min on 16 vCPUs (AMD EPYC).", "r²SCAN single point with Berry-phase polarisation, 20 runs (16 atoms, spin-polarised): from 26 s to 2.0 min (both of those: 196 k-points) on 16 vCPUs, summing to 20 min.", "HSE06 single point (16 atoms, 36 k-points, spin-polarised): 62 s on 16 vCPUs (AMD EPYC).", "HSE06 DFPT permittivity and Born charges with their ground state (16 atoms, 36 k-points, further k-points of its own for the field's response, spin-polarised): 19 min on 32 vCPUs (Intel Xeon).", "PBEsol+U single point, 3 runs (16 atoms, spin-polarised): from 16 s (36 k-points) to 40 s (128 k-points) on 4 vCPUs (AMD EPYC), summing to 94 s.", "PBEsol+U relaxation (16 atoms, 75 k-points, spin-polarised, 5 steps): 17 s on 16 vCPUs (AMD EPYC).", "PBEsol+U single point with band energies (16 atoms, 100 k-points, bands at 72 k-points, spin-polarised): 32 s on 16 vCPUs (AMD EPYC).", "PBEsol+U single point with band energies (16 atoms, 100 k-points, bands at 3 k-points, spin-polarised): 35 s on 4 vCPUs (AMD EPYC).", "PBEsol+U DFPT Γ-point phonons, permittivity and Born charges with their ground state (16 atoms, 100 k-points, further k-points of its own for the field's response, spin-polarised): 5.6 min on 16 vCPUs (Intel Xeon).", "PBEsol+U single point with Berry-phase polarisation, 5 runs (16 atoms, 256 k-points, spin-polarised): 28 to 88 s each on 16 vCPUs, summing to 4.2 min.", "Together these used 20 vCPU-hours."]}}